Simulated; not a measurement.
{"formula": "K2BaCr2O8", "space_group": "R-3m", "property": "Bader charges", "method": {"name": "r²SCAN, with Bader's analysis of the density", "program": "our DFT code", "known_error": "In our tests on over 100 crystals, our DFT code's and VASP's mean charges of an element differed by 0.01 e in the median, and by about 0.3 e at most, in perchlorates, where our DFT code's match a calculation with all the electrons."}, "notes": ["A Bader charge is not an oxidation state: in a salt it's usually smaller, and in an alloy it also counts how the atoms share the space.", "Our own script averages the atoms' charges, and gives any maximum of the density on a bond between two like atoms of a non-metal or metalloid to those atoms.", "The remaining notes are on the crystal's structure and ground state.", "In a chromate or an alkali metal's vanadate, the gap in r²SCAN can be too wide, as four were by 15 to 23% in our tests."], "structure": {"cell": {"a": 5.698, "c": 21.536}, "sites": [["K", "6c", 0, 0, 0.2011], ["Ba", "3a", 0, 0, 0], ["Cr", "6c", 0, 0, 0.4062], ["O", "6c", 0, 0, 0.33], ["O", "18h", 0.157, 0.843, 0.5688]], "relaxed_in": "r²SCAN", "starting_structure": "a calculated one from the Materials Cloud three-dimensional crystals database, as copied in the data set Massive Atomic Diversity"}, "values": {"mean_charges_e": {"K": 0.88, "Ba": 1.68, "Cr": 2.17, "O": -0.97}, "mean_basin_volumes_Å3": {"K": 18.2, "Ba": 23.7, "Cr": 7.0, "O": 16.0}}, "ground_state": {"method": "r²SCAN", "program": "our DFT code", "energy_above_hull_meV_per_atom": 0, "magnetic_order": "none"}, "run_times": {"this_property": ["Our DFT code, r²SCAN single point with Bader charges (13 atoms, 196 k-points): 14 s on 4 vCPUs (AMD EPYC)."]}}